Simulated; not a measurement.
{"formula": "Rb3Sc3HfS8", "space_group": "R-3m", "property": "relaxed structure and formation energy", "method": {"name": "r²SCAN+rVV10", "program": "dft"}, "notes": ["A learned potential took the relaxation's first steps, and DFT finished it. No distortion of lower symmetry was looked for, except any that an order of spins or orbitals brings, so the crystal may be unstable against one.", "The values with spin–orbit coupling rest on a further run, with no atom moved. All the others leave it out.", "The hull is built from a list of measured and predicted phases of these elements, in the same method. Most of those were relaxed by a learned potential and then loosely by DFT, which in a few left the potential's cell as it was.", "In our tests the cohesive energies of 22 transition metals missed by 0.4 eV per atom on average, and a compound carries its elements' errors in proportion.", "A label such as S1 counts that element's sites, in the structure's order.", "Our list of phases has no other structure of this formula, so none was compared.", "The gap in r²SCAN+rVV10 is typically 20 to 30% too narrow, by our tests."], "values": {"formation_energy_eV_per_atom": -2.012, "energy_above_hull_meV_per_atom": 2, "cohesive_energy_eV_per_atom": 5.11, "band_gap_eV": 1.86, "gap_is_direct": true, "least_direct_gap_eV": 1.86, "density_g_per_cm3": 3.64, "volume_Å3_per_atom": 25.13, "magnetic_order": "none", "formation_energy_with_spin_orbit_eV_per_atom": -2.011, "band_gap_with_spin_orbit_eV": 1.81, "least_direct_gap_with_spin_orbit_eV": 1.81, "dimensions_of_bonding": 3, "is_polar": false, "nearest_neighbours_Å": {"Hf–S": 2.56, "Sc–S": 2.59, "Rb–S": 3.26}, "neighbours": {"Rb": "6 S (4 at 3.26 and 2 at 3.27 Å)", "Sc": "6 S (2 at 2.59 and 4 at 2.60 Å) [ScS₆ octahedron, angles 86 to 94°]", "Hf": "6 S at 2.56 Å [HfS₆ octahedron]", "S1": "3 Sc at 2.59 Å and 3 Rb at 3.27 Å", "S2": "1 Hf at 2.56 Å, 2 Sc at 2.60 Å and 2 Rb at 3.26 Å"}, "shortest_distances_of_other_pairs_Å": {"Rb–Rb": 3.76, "Sc–Sc": 3.76, "Sc–Hf": 3.76}, "lowest_mixture_of_other_formulas": [{"formula": "Rb2Sc2HfS6", "space_group": "C2/m", "share_of_atoms": 0.733, "formation_energy_eV_per_atom": -2.01, "structure_is_from": "Alexandria"}, {"formula": "RbScS2", "space_group": "R-3m", "share_of_atoms": 0.267, "formation_energy_eV_per_atom": -2.024}], "energy_above_that_mixture_meV_per_atom": 2}, "structure": {"cell": {"a": 7.517, "c": 23.106}, "sites": [["Rb", "9d", 0.5, 0, 0.5], ["Sc", "9e", 0.5, 0, 0], ["Hf", "3a", 0, 0, 0], ["S", "6c", 0, 0, 0.2725], ["S", "18h", 0.1646, 0.8354, 0.061]], "relaxed_in": "r²SCAN+rVV10", "before_relaxation": {"source": "a calculated one from the Alexandria database", "space_group": "R-3m", "cell": {"a": 7.583, "c": 23.343}, "sites": [["Rb", "9d", 0.5, 0, 0.5], ["Sc", "9e", 0.5, 0, 0], ["Hf", "3a", 0, 0, 0], ["S", "6c", 0, 0, 0.273], ["S", "18h", 0.1642, 0.8358, 0.0603]]}}, "notes_on_the_results": {"notes": ["Through its 6 S, Sc shares edges with 4 Sc and 2 Hf. Through its 6 S, Hf shares edges with 6 Sc. That count leaves out Rb.", "The formation energy is relative to bcc Rb, hcp Sc (ferromagnetic in r²SCAN+rVV10, unlike the real metal; the moments lower that metal by about 40 meV per Sc atom), hcp Hf and orthorhombic S₈.", "The relaxed crystal is itself among the listed phases, one from Alexandria.", "No moments survive from a start with parallel spins.", "The band gap is direct, at Γ."], "on_the_method": {"known_error": "On compounds with a large volume per atom in our tests, it missed measured formation enthalpies by 0.06 eV per atom and volumes by 1.7% on average. Its competing phases and elements may have used any of our builds. Put on one zero, their energies agreed within 0.13 meV per atom in nine of ten, but about one magnetic run in fifty ended in another state."}}, "run_times": {"relaxation_and_ground_state": ["The learned potential PET-MAD, first guess at the structure, which DFT may not use (15 atoms): 12 s on 4 vCPUs (Intel Xeon).", "r²SCAN+rVV10 single point, 3 runs (15 atoms): from 9 s (25 k-points) to 26 s (100 k-points) on 4 vCPUs (Intel Xeon), summing to 58 s.", "r²SCAN+rVV10 relaxation (15 atoms, 25 k-points, 5 steps): 13 s on 4 vCPUs (AMD EPYC).", "r²SCAN+rVV10 single point with band energies (15 atoms, 25 k-points, bands at 39 k-points): 6 s on 16 vCPUs (AMD EPYC).", "r²SCAN+rVV10 single point with band energies (15 atoms, 25 k-points, bands at 3 k-points): 11 s on 4 vCPUs (AMD EPYC).", "r²SCAN+rVV10+SOC single point with band energies (15 atoms, 25 k-points, bands at 7 k-points): 6 s on 16 vCPUs (AMD EPYC).", "Together these used 9.5 vCPU-minutes."]}}